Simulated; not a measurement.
{"formula": "Gd3CuSnS7", "space_group": "P6_3", "property": "relaxed structure and formation energy", "method": {"name": "r²SCAN", "program": "dft", "known_error": "On compounds other than oxides and halides in our tests, it missed measured formation enthalpies by 0.06 eV per atom and volumes by 1.6% on average. Its competing phases and elements may have used any of our builds. Put on one zero, their energies agreed within 0.13 meV per atom in nine of ten, but about one magnetic run in fifty ended in another state."}, "notes": ["A learned potential took the relaxation's first steps, and DFT finished it. No distortion of lower symmetry was looked for, except any that an order of spins or orbitals brings, so the crystal may be unstable against one.", "The values with spin–orbit coupling rest on a further run, with no atom moved and the spins started along c. All the others leave it out.", "The hull is built from a list of measured and predicted phases of these elements, in the same method. Most of those were relaxed by a learned potential and then loosely by DFT, which in a few left the potential's cell as it was.", "In our tests the cohesive energies of 22 transition metals missed by 0.4 eV per atom on average, and a compound carries its elements' errors in proportion.", "A label such as S1 counts that element's sites, in the structure's order.", "Our list of phases has no other structure of this formula, so none was compared.", "The gap in r²SCAN is typically 20 to 30% too narrow, by our tests.", "r²SCAN can choose the wrong magnetic order, or give one to a crystal that really has none."], "caution": "Some of these results are doubtful; see the notes after them.", "values": {"formation_energy_eV_per_atom": -1.651, "energy_above_hull_meV_per_atom": 0, "cohesive_energy_eV_per_atom": 4.98, "band_gap_eV": 1.8, "gap_is_direct": false, "least_direct_gap_eV": 1.83, "density_g_per_cm3": 5.57, "volume_Å3_per_atom": 21.81, "magnetic_order": "ferrimagnetic", "kind_of_order_is_decided_in_this_method": false, "net_moment_μB_per_formula_unit": 7.0, "formation_energy_with_spin_orbit_eV_per_atom": -1.649, "band_gap_with_spin_orbit_eV": 1.8, "dimensions_of_bonding": 3, "is_polar": true, "nearest_neighbours_Å": {"Cu–S": 2.22, "Sn–S": 2.38, "Gd–S": 2.75}, "neighbours": {"Gd": "8 S (7 at 2.75 to 3.16 and 1 at 3.72 Å) and 1 Cu at 3.15 Å [1 more S at 3.91 Å]", "Cu": "3 S at 2.22 Å, 2 Cu at 3.13 Å and 3 Gd at 3.15 Å [CuS₃ trigonal plane]", "Sn": "4 S (1 at 2.38 and 3 at 2.40 Å) [SnS₄ tetrahedron, angles 101 to 117°]", "S1": "1 Sn at 2.38 Å and 3 Gd at 2.87 Å", "S2": "1 Sn at 2.40 Å and 3 Gd (1 at 2.88, 1 at 2.93 and 1 at 3.16 Å)", "S3": "1 Cu at 2.22 Å and 4 Gd (3 at 2.75 to 2.83 and 1 at 3.72 Å)"}, "shortest_distances_of_other_pairs_Å": {"Gd–Sn": 3.77}, "lowest_mixture_of_other_formulas": [{"formula": "Gd2S3", "space_group": "Pnma", "share_of_atoms": 0.625, "formation_energy_eV_per_atom": -2.356, "structure_is_from": "the Materials Project"}, {"formula": "Cu3SnS4", "space_group": "I-42m", "share_of_atoms": 0.222, "formation_energy_eV_per_atom": -0.435, "structure_is_from": "Alexandria"}, {"formula": "SnS2", "space_group": "P-3m1", "share_of_atoms": 0.083, "formation_energy_eV_per_atom": -0.492, "structure_is_from": "the Materials Project"}, {"formula": "Sn2S3", "space_group": "Pnma", "share_of_atoms": 0.069, "formation_energy_eV_per_atom": -0.491, "structure_is_from": "the Materials Project"}], "energy_above_that_mixture_meV_per_atom": -6}, "measured": ["Measured: density 5.69 g/cm³ (hexagonal, calculated from X-ray cell).", "Measured: density 5.69 g/cm³ (hexagonal, X-ray density)."], "structure": {"cell": {"a": 9.825, "c": 6.261}, "sites": [["Gd", "6c", 0.151, 0.3601, 0], ["Cu", "2a", 0, 0, 0.1086], ["Sn", "2b", "1/3", "2/3", 0.4331], ["S", "2b", "1/3", "2/3", 0.8132], ["S", "6c", 0.0836, 0.5622, 0.2573], ["S", "6c", 0.1133, 0.2588, 0.5777]], "relaxed_in": "r²SCAN", "before_relaxation": {"source": "a calculated one from the Materials Project", "space_group": "P6_3", "cell": {"a": 9.894, "c": 6.226}, "sites": [["Gd", "6c", 0.1414, 0.3586, 0], ["Cu", "2a", 0, 0, 0.1002], ["Sn", "2b", "1/3", "2/3", 0.4336], ["S", "2b", "1/3", "2/3", 0.8182], ["S", "6c", 0.0845, 0.5685, 0.254], ["S", "6c", 0.107, 0.2585, 0.5709]]}}, "notes_on_the_results": {"notes": ["The lowest orders that were compared lie within 1 meV per magnetic atom of each other, so in this method the crystal would order only below about 10 K, if at all, unless other pairs of spins couple more strongly.", "Through its 8 S, Gd shares faces with 2 Gd, edges with 4 Gd, 1 Cu and 1 Sn, and corners with 6 Gd, 2 Cu and 2 Sn. Through its 3 S, Cu shares edges with 3 Gd, and corners with 6 Gd. Through its 4 S, Sn shares edges with 3 Gd, and corners with 6 Gd.", "The formation energy is relative to ferromagnetic hcp Gd, fcc Cu, grey Sn and orthorhombic S₈.", "The relaxed crystal is itself among the listed phases, one from the Materials Project, and the Materials Project or the COD lists a sample in its space group.", "The magnetic order is undecided, since the lowest states are too close to rank with confidence.", "The band gap runs from the top of the valence bands at a point near k = (0, 0, 0.35) in the majority spin to the bottom of the conduction bands at a point near k = (0, 0, 0.35) in the other. The least direct gap within one spin lies at a point near k = (0, 0, 0.35). Here k is in the reciprocal axes of the conventional cell."]}, "run_times": {"relaxation_and_ground_state": ["The learned potential PET-OMat, first guess at the structure, which DFT may not use (24 atoms): 10 s on 4 vCPUs (AMD EPYC).", "r²SCAN single point, 2 runs (24 atoms, 36 k-points, spin-polarised): 47 s (light settings) and 54 s on 4 vCPUs (AMD EPYC).", "r²SCAN single point, 18 runs (spin-polarised): from 15 s (24 atoms, 4×4×4 k-mesh, light settings) to 63 s (24 atoms, 96 k-points) on 16 vCPUs (AMD EPYC), summing to 11 min.", "r²SCAN relaxation (24 atoms, 36 k-points, spin-polarised, 6 steps): 37 s on 16 vCPUs (AMD EPYC).", "r²SCAN single point with band energies, 4 runs (24 atoms, spin-polarised): from 34 s (16 k-points, bands at 18 k-points) to 1.8 min (96 k-points, bands at 109 k-points) on 16 vCPUs (AMD EPYC), summing to 5.2 min.", "r²SCAN+SOC single point with band energies (24 atoms, 16 k-points, bands at 18 k-points): 86 s on 16 vCPUs (AMD EPYC).", "Together these used 4.9 vCPU-hours."]}}